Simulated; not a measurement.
{"formula": "CuCdPtO4", "space_group": "Imma", "property": "effective masses", "method": {"name": "r²SCAN without spin–orbit coupling or phonons, as the bare bands' conductivity masses, averaged over each edge's carriers at 300 K", "program": "The DFT code and BoltzTraP2 26.3.1"}, "notes": ["A carrier's mass is the harmonic mean over directions.", "The distance to the next band is the least at one k-point, among the states within 0.1 eV of the edge.", "The masses are averaged over magnetic domains.", "Spin–orbit coupling on its heavy atoms can change the masses markedly.", "The moments are held in their order, which a real crystal may have lost at 300 K. Another order, even of nearly the same energy, can halve or double a heavy mass.", "The remaining notes are on the crystal's structure and ground state.", "r²SCAN binds monovalent Cu in oxides too weakly against divalent Cu and the metal, by about 0.1 eV for each Cu atom in our test against measurement. So it makes Cu₂O unstable against CuO and Cu, though the real one is stable.", "r²SCAN can choose the wrong magnetic order, or give one to a crystal that really has none."], "caution": "Some of these results are doubtful; see the notes after them.", "structure": {"cell": {"a": 5.793, "b": 6.224, "c": 9.523}, "sites": [["Cu", "4c", 0.25, 0.25, 0.25], ["Cd", "4e", 0, 0.25, 0.6627], ["Pt", "4a", 0, 0, 0], ["O", "8h", 0, 0.0418, 0.2106], ["O", "8i", 0.2224, 0.25, 0.9918]], "relaxed_in": "r²SCAN", "starting_structure": "a calculated one from the Alexandria database"}, "values": {"electron_mass_mₑ": 5.2, "electron_masses_by_direction_mₑ": {"along a": 4.3, "along b": 5.2, "along c": 6.5}, "electron_density_of_states_mass_mₑ": 4.6, "effective_density_of_conduction_states_at_300_K_per_cm3": 2.5e+20, "distance_to_the_next_conduction_band_of_its_spin_eV": 0.04, "hole_mass_mₑ": 3.3, "hole_masses_by_direction_mₑ": {"along a": 2.6, "along c": 2.8, "along b": 6.0}, "hole_density_of_states_mass_mₑ": 4.2, "effective_density_of_valence_states_at_300_K_per_cm3": 2.2e+20, "distance_to_the_next_valence_band_of_its_spin_eV": 0.09}, "ground_state": {"method": "r²SCAN", "program": "dft", "energy_above_hull_meV_per_atom": 22, "magnetic_order": "antiferromagnetic"}, "notes_on_the_results": {"notes": ["The gap of these bands, 1.21 eV, is well under HSE06's, 2.78, but HSE06 can overstate the gaps of such compounds, so either may be the nearer.", "The magnetic cell is twice as large as the crystal's primitive cell. That folds the bands, so the next band can be the same one, brought from another wavevector.", "The remaining notes are on the crystal's structure and ground state.", "Without a U, the gap in r²SCAN of a compound with moments on an open d shell can be several times too narrow."], "on_the_method": {"known_error": "We have no test on magnets or on bands as narrow as its electrons' and holes', whose masses depend strongly on the functional, and whose real carriers often hop as small polarons."}}, "run_times": {"this_property": ["r²SCAN single point with band energies, 7 runs (28 atoms, 128 k-points, spin-polarised): from 36 s (bands at 2 k-points) to 6.2 min (bands at 320 k-points) on 16 vCPUs, summing to 18 min.", "BoltzTraP2, band interpolation and Boltzmann transport (28 atoms, 16 bands, 397 irreducible k-points): 35 s on 4 vCPUs (AMD EPYC).", "Together these used 4.8 vCPU-hours."]}}